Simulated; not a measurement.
{"formula": "Pd6PtZn2", "space_group": "P4_2/mnm", "property": "electric field gradients and quadrupole couplings", "method": {"name": "r²SCAN", "program": "our DFT code", "known_error": "These runs use our DFT code's usual PAW data, as the ground state did."}, "notes": ["The gradients are for atoms at rest. Vzz is the tensor's principal value of largest size. A coupling is the size of eQVzz/h, for the isotope's tabulated quadrupole moment Q (Stone, IAEA, INDC(NDS)-0833, 2021). A site's number counts its element's sites in the structure's order.", "Spin–orbit coupling is left out, which can move the gradients at and beside Pt. In our tests it moved some heavy elements' by next to nothing, and Bi's in Bi₂Se₃ by over half.", "We haven't compared a gradient at Pt with measurement, so the known error doesn't cover it.", "The gradients are those of the magnetic state, whose order, uneven filling of the orbitals or slight distortion can give a site a gradient or an asymmetry that the structure's symmetry forbids. Where it makes a site's atoms differ, the largest is given. An NQR line leaves out the hyperfine field of that order, which would split it."], "caution": "Some of these results are doubtful; see the notes after them.", "structure": {"cell": {"a": 8.169, "c": 3.943}, "sites": [["Pd", "4f", 0.3352, 0.3352, 0], ["Pd", "8i", 0.0017, 0.6684, 0], ["Pt", "2a", 0, 0, 0], ["Zn", "4g", 0.333, 0.667, 0]], "relaxed_in": "r²SCAN", "starting_structure": "a calculated one from the Alexandria database"}, "values": {"sites": {"Pd1": {"Vzz_1e21_V_per_m2": 0.93, "asymmetry": 0.75, "isotope": "105Pd", "quadrupole_coupling_size_MHz": 14.9, "highest_NQR_line_MHz": 4.11}, "Pd2": {"Vzz_1e21_V_per_m2": 1.81, "asymmetry": 0.56, "isotope": "105Pd", "quadrupole_coupling_size_MHz": 28.9, "highest_NQR_line_MHz": 8.22}, "Pt": {"Vzz_1e21_V_per_m2": -4.95, "asymmetry": 0.76, "Vzz_axis": "at right angles to c"}, "Zn": {"Vzz_1e21_V_per_m2": -0.3, "asymmetry": 0.72, "isotope": "67Zn", "quadrupole_coupling_size_MHz": 0.871, "highest_NQR_line_MHz": 0.241}}}, "ground_state": {"method": "r²SCAN", "program": "our DFT code", "energy_above_hull_meV_per_atom": 18, "magnetic_order": "ferromagnetic", "kind_of_order_is_decided_in_this_method": false}, "notes_on_the_results": {"notes": ["At Pt, a coarser mesh of k-points changes the gradient by 8%.", "By Löwdin's projections in our DFT code, Pt's d orbitals hold 9.16 electrons, and dxy + dx²−y² − (dxz + dyz)/2 − dz² is +0.07, with z along the axis of Vzz. These counts move charge from anions to cations, so they compare only between sites with like neighbours, and to about 0.03 electron. A positive imbalance makes Vzz more positive, but uneven p orbitals, which aren't counted, often outweigh it.", "The gradient at Pd1, Pd2 and Pt is what is left of large parts that cancel. In our repeats of gradients over 0.3 × 10²¹ V/m² that passed our other checks, our DFT code's and VASP's sizes differed by over a quarter at 3 of 36 sites of Pd.", "At Pd1, Pd2 and Zn, a coarser mesh of k-points may change the gradient by up to a quarter, or by 0.04 × 10²¹ V/m² where it is small.", "The remaining notes are on the crystal's structure and ground state.", "The magnetic order is undecided, since the lowest states are too close to rank with confidence. DFT often gives a metal weak moments that the real one lacks, so this one's may not be real."]}, "run_times": {"this_property": ["Our DFT code, r²SCAN single point with electric field gradients (18 atoms, 704 k-points, spin-polarised): 65 s on 16 vCPUs (Intel Xeon).", "Our DFT code, r²SCAN single point with electric field gradients on a coarser k-mesh as a check (18 atoms, 350 k-points, spin-polarised): 5.8 min on 4 vCPUs (Intel Xeon).", "Our DFT code, r²SCAN single point (18 atoms, 350 k-points, spin-polarised): 89 s on 16 vCPUs (Intel Xeon).", "Together these used 64 vCPU-minutes."]}}